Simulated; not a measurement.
{"formula": "Fr2NaMoF6", "space_group": "Fm-3m", "property": "magnetic ordering temperature, exchange couplings and magnons", "method": {"name": "r²SCAN+U (U = 2.7 eV on Mo) fit to collinear orders' energies, with a classical Monte Carlo", "program": "The DFT code and UppASD 6.0.2", "known_error": "On oxides and fluorides with a U it was mostly too low, and came within a quarter of the measured ordering temperature for 7 of 9 in our first test but only 1 of 11 in a second, where it gave 0.1 to 2 times the measured one, and it was far too high for a ferromagnetic iodide."}, "notes": ["These values belong to the calculated collinear order, which may well not be the real one, and another order would have others.", "The couplings are from the energies of collinear orders, with the relaxed crystal held. 10 runs were made, in cells of up to 40 atoms. The k-meshes have 16 to 36 points.", "The model leaves out anisotropy, which can hold a collinear order against a small gain.", "The Curie–Weiss temperature is much rougher than an ordering temperature, and can have the wrong sign where couplings compete.", "A coupling's neighbours are the number of such pairs that an atom of its first site has, on average.", "With the same couplings, quantum spins S would have mean-field and Curie–Weiss temperatures (S + 1)/S times as large as these classical ones.", "With a U the couplings and magnons may still be too strong. Classical spins order too low, which can hide that in the temperature.", "The values leave out spin–orbit coupling.", "The remaining notes are on the crystal's structure and ground state.", "Nearly all the compounds of Fr from which the hull is built are copies of like elements' compounds, so a missing competing phase is likelier than usual.", "The gap in r²SCAN+U may be too narrow, but a U on Mo or W can also open a gap in a crystal that is really a metal.", "r²SCAN+U can choose the wrong magnetic order, or give one to a crystal that really has none."], "caution": "Some of these results are doubtful; see the notes after them.", "values": {"curie_temperature_K": null, "mean_field_temperature_K": null, "curie_weiss_temperature_K": -1.2, "model_keeps_the_order": false, "magnon_bandwidth_meV": null, "mean_spins_with_what_they_induce_μB": {"Mo": 3.0}, "chief_couplings": [{"pair": "Mo–Mo", "distance_Å": 6.35, "neighbours": 12, "J_meV": -0.03}, {"pair": "Mo–Mo", "distance_Å": 8.98, "neighbours": 6, "J_meV": 0.0}]}, "structure": {"cell": {"a": 8.978}, "sites": [["Fr", "8c", 0.25, 0.25, 0.25], ["Na", "4a", 0, 0, 0], ["Mo", "4b", 0.5, 0.5, 0.5], ["F", "24e", 0.268, 0, 0]], "relaxed_in": "r²SCAN+U (U = 2.7 eV on Mo)", "starting_structure": "a guess, made by putting other elements into another crystal's structure, with its cell estimated from like compounds, by learned potentials and a fit to DFT's volumes"}, "ground_state": {"method": "r²SCAN+U", "program": "dft", "energy_above_hull_meV_per_atom": 0, "magnetic_order": "ferromagnetic", "kind_of_order_is_decided_in_this_method": false}, "notes_on_the_results": {"notes": ["They are fitted to E = −Σ J e·e over pairs of unit vectors, so a positive J favours parallel spins. There are 2 couplings, out to 9.0 Å, which take in those of longer bonds. The fit misses the energies by 0.00 meV per spin, where those energies span 0.21 meV per spin. One of the orders lies 0.21 meV per spin below the calculated order.", "All of one atom's couplings add up to: Mo −0.32 meV.", "Cooled in UppASD, the model ends in another collinear order, 0.21 meV per spin below this order. In that state the Mo–Mo pairs at 6.35 Å that are parallel in this order have a mean cosine of −0.33, and the Mo–Mo pairs at 8.98 Å that are parallel in this order have a mean cosine of +0.33.", "In a classical Monte Carlo (UppASD) the cooled state orders at 0.13 K, against 0.41 K in mean field. Since that state isn't the collinear order that was calculated, neither of its temperatures is given as a value. In one direction the order has next to no stiffness, so the Monte Carlo's figure depends much on the shape of the sample that was simulated, and isn't given as a value.", "The remaining notes are on the crystal's structure and ground state.", "The magnetic order is undecided, since the lowest states are too close to rank with confidence.", "The gap depends on the order: in r²SCAN+U and on the same k-points, another state, with opposed spins and no net moment, has a gap that is 0.11 eV wider."]}, "run_times": {"this_property": ["r²SCAN+U single point, 6 runs (spin-polarised): from 43 s (20 atoms, 36 k-points) to 4.7 min (40 atoms, 16 k-points) on 4 vCPUs (Intel Xeon), summing to 13 min.", "r²SCAN+U single point, 4 runs (40 atoms, spin-polarised): from 40 s (18 k-points) to 69 s (16 k-points) on 16 vCPUs (Intel Xeon), summing to 3.8 min.", "UppASD, classical Heisenberg Monte Carlo temperature scan with the model's ground state (1 spin and 9 couplings per cell, supercells of some thousands of spins): 33 s on 16 vCPUs (AMD EPYC).", "Together these used 2.0 vCPU-hours."]}}